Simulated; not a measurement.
{"formula": "IrGa3", "space_group": "Cmcm", "property": "plasma frequency and Fermi velocity", "method": {"name": "r²SCAN", "program": "The DFT code and BoltzTraP2 26.3.1", "known_error": "In our tests on 28 metals, its plasma frequencies missed the measured ones by 13% in the median and were mostly too high, most of all in the magnets Fe and FeSn, at 1.7 and 2.6 times the measured."}, "notes": ["BoltzTraP2 interpolated the bands from 1877 irreducible k-points. The sums over the Fermi surface are at 300 K, without spin–orbit coupling. The plasma frequency is Drude's, unscreened. All electrons are taken to have one mean free path λ, which isn't calculated. Correlations that make electrons heavier are left out."], "caution": "The crystal's structure or ground state is in some doubt; see the notes after the results.", "values": {"plasma_frequency_eV": 4.44, "rms_fermi_velocity_1e5_m_per_s": 6.32, "resistivity_times_mean_free_path_1e-16_ohm_m2": 16.9, "lowest_plasma_frequency_eV": 3.37, "highest_plasma_frequency_eV": 5.02, "resistivity_times_mean_free_path_along_best_axis_1e-16_ohm_m2": 13.5, "resistivity_times_mean_free_path_along_worst_axis_1e-16_ohm_m2": 26.9}, "structure": {"cell": {"a": 3.582, "b": 8.849, "c": 8.109}, "sites": [["Ir", "4c", 0, 0.2249, 0.25], ["Ga", "4c", 0, 0.9403, 0.25], ["Ga", "8f", 0, 0.3593, 0.5405]], "relaxed_in": "r²SCAN", "starting_structure": "a calculated one from the Alexandria database"}, "ground_state": {"method": "r²SCAN", "program": "dft", "energy_above_hull_meV_per_atom": 21, "magnetic_order": "none"}, "notes_on_the_results": {"notes": ["The plasma frequency is 5.02 eV along c, 4.75 along a and 3.37 along b, with a root mean square of 4.44. On their own k-mesh, these sums have 0.30 states per eV and atom at the Fermi level.", "The resistivity times λ is 13.5 × 10⁻¹⁶ Ω m² along c, 15.0 along a and 26.9 along b, with a harmonic mean of 16.9.", "The remaining notes are on the crystal's structure and ground state.", "Another structure of this formula, one built by analogy with a form of IrIn₃, in space group Pnma, lies 13 meV per atom below the crystal."]}, "run_times": {"this_property": ["r²SCAN single point with band energies (8 atoms, 384 k-points, bands at 124 k-points): 28 s on 4 vCPUs (Intel Xeon).", "r²SCAN single point with band energies, 6 runs (8 atoms, 384 k-points): from 15 s (bands at 320 k-points) to 30 s (bands at 1,877 k-points) on 16 vCPUs (Intel Xeon), summing to 2.2 min.", "BoltzTraP2, band interpolation and Boltzmann transport, 4 runs (8 atoms, 4 bands): from 5 s (276 irreducible k-points) to 27 s (1,877 irreducible k-points) on 4 vCPUs (AMD EPYC), summing to 48 s.", "Together these used 40 vCPU-minutes."]}}